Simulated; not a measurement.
{"formula": "Y2Ru3", "space_group": "Cmce", "property": "band gap", "method": {"name": "HSE06, without phonons or spin–orbit coupling", "program": "dft", "known_error": "In our tests HSE06 closed several narrow gaps, of up to 0.3 eV, and an optical one of 0.75 eV. A zero can also be false where the real crystal has a lower symmetry."}, "structure": {"cell": {"a": 5.868, "b": 9.54, "c": 7.139}, "sites": [["Y", "8f", 0, 0.1673, 0.4016], ["Ru", "4a", 0, 0, 0], ["Ru", "8e", 0.25, 0.4209, 0.25]], "relaxed_in": "r²SCAN", "starting_structure": "a calculated one from the Alexandria database"}, "values": {"band_gap_eV": 0.0}, "ground_state": {"method": "r²SCAN", "program": "dft", "energy_above_hull_meV_per_atom": 61, "band_gap_eV": 0.0, "magnetic_order": "none"}, "run_times": {"this_property": ["HSE06 single point with band energies (10 atoms, 90 k-points, bands at 10 k-points): 36 s on 16 vCPUs (AMD EPYC)."]}}